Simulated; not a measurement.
{"material": "A free film of polar orthorhombic (Pca2₁) Hf0.5Zr0.5O2 with (111) faces, 5 layers of cations thick, at its crystal's own lattice, with 1 × (HCl taken up) on each face of the cell", "series": ["A free film of polar orthorhombic (Pca2₁) Hf0.5Zr0.5O2 with (111) faces, 5 layers of cations thick, at its crystal's own lattice, with both faces ended alike. What changes is the ending.", "A free film of a compound in the phase polar orthorhombic (Pca2₁) with (111) faces, 5 layers of cations thick, at its crystal's own lattice, with 1 × (HCl taken up) on each face of the cell. What changes is the compound.", "A free film of Hf0.5Zr0.5O2 with faces that come from the fluorite cube's {111}, 5 layers of cations thick, at its crystal's own lattice, with 1 × (HCl taken up) on each face of the cell. What changes is the phase and its face.", "A free film of polar orthorhombic (Pca2₁) Hf0.5Zr0.5O2 with (111) faces, 5 layers of cations thick, at its crystal's own lattice, with n × (HCl taken up) on each face of the cell. What changes is the number n."], "method": "Plane-wave PAW DFT in VASP 6.6.1, with static nuclei and a 600 eV cutoff, on a neutral periodic film of Zr10Hf10O40Cl2H2 with 14 Å of vacuum and a dipole correction. It was cut from the crystal's r²SCAN+rVV10 structure (indexed on a cell of 5.248, 5.039 and 5.061 Å at 90.0°, 90.2° and 90.0°), with a face of 7.142 × 7.275 Å at 60.9°. Hf and Zr fill alternate planes, which cross the film. Energies are on a 1×2 k-mesh that is shifted off Γ. Levels are on a 2×2 one with Γ, which can miss a band's edge, and so are HSE06's energies, as differences from r²SCAN+rVV10's. One-shot HSE06 is HSE06's energy and levels on r²SCAN+rVV10's orbitals, without self-consistency. There is no vibrational energy, substrate or electrode. The learned potential PET-MAD, with an electrostatic term of ours, relaxed 846 arrangements of a face on 1 cut of the crystal, with the inside held, and then 48 whole films. It also relaxed 2 starts made from the forms that like films take at another thickness or strain, in a smaller cell or in a like compound, or from its own with Hf and Zr exchanged. With steps from PET-MAD, r²SCAN+rVV10 relaxed 4 structures, and this is the lowest that keeps the phase. The others ended +0.05, +0.15 and +0.17 eV from it. No larger cell was searched, and no other phase unless this film or a like one fell into it. Every atom was free, with no symmetry. The other functionals' values are single points on that structure and on its crystal's. By our own marks, a film keeps its phase if at most a twentieth of its middle layers' bonds break, as few are new, and as vectors they lie within 0.35 Å of the crystal's on average. A bond that moves by over 1.2 Å counts as broken.", "known_errors": ["We have no measured energy for this sort of ending.", "The crystals' ionisation energies in HSE06, one-shot or self-consistent, against 9 from photoemission on oxides and GaN: 7% off on average (our mark is 10%), and 3 are too large in size; the changes between them are 71% off (mark 50%), and 24 of 27 go the right way. This missed our marks.", "A search with twice the effort, from another seed, found a lower form, by over 0.02 J/m², in 3 of 34 films with an ending or moved ions that keep their phase. The largest gain was 0.09 J/m², or 8% of their mean surface energy.", "The records give the forms so found, but a film with no such start may have missed as much.", "With hydrogen on the faces, the levels depend on which of several nearly tied arrangements is lowest. In 33 of our first 94 watered films with several forms, those within 0.1 eV of each other differed by over 0.5 eV in the vacuum's step, and by up to 1.9 eV, or 30% of an ionisation energy.", "In PBEsol, Quantum ESPRESSO's energies for each area differ from VASP's by 1.1% on average, in 82 of our bare films.", "On average over the 306 of our bare Hf0.5Zr0.5O2 films that had both, one-shot HSE06 differs from self-consistent HSE06 by 0.2% in the energy for each area, +0.05 eV (+0.6%) in the ionisation energy and +0.13 eV (+2.4%) in the gap."], "doubts": ["Some of these results are doubtful; see the notes after them."], "thickness_at_the_crystal's_density_nm": 1.47, "r²SCAN+rVV10_phase": "Of the 53 bonds that its middle has as cut, it has broken 0, and it has made 0 new. As vectors they lie 0.12 Å from the crystal's. The coordination there is 6.6. So it keeps its phase.", "energies": {"about": "The film's energy over that of its crystal and the gases, for the area of its two faces, so it's their mean. The cell takes up 2 HCl, as free molecules at 0 K.", "excess_energy_J_per_m2": {"r²SCAN+rVV10": 0.96, "r²SCAN": 0.772, "PBEsol": 0.724, "LDA": 0.83, "one-shot HSE06": 0.685, "spread_as_percent_of_the_main_value": 29}, "the_compound's_usual_phase": "monoclinic (P2₁/c)", "the_film's_energy_over_that_phase's_crystal_and_the_gases_meV_per_cation": {"r²SCAN+rVV10": 310.5, "r²SCAN": 273.4, "PBEsol": 260.2, "LDA": 278.6, "one-shot HSE06": 260.3}, "its_own_crystal's_part_of_that_meV_per_cation": {"r²SCAN+rVV10": 38.7, "r²SCAN": 54.6, "PBEsol": 55.2, "LDA": 43.3, "one-shot HSE06": 66.1}, "coverage": "2.20 × (HCl taken up) per nm²", "energy_of_the_change_from_the_bare_film_eV": {"for": "each (HCl taken up)", "r²SCAN+rVV10": -1.991, "r²SCAN": -1.817, "PBEsol": -1.775, "LDA": -2.152, "one-shot HSE06": -1.728, "methods_agree_on_the_sign": "yes"}}, "r²SCAN+rVV10_stress": {"about": "The film's stress beyond its crystal's, as the mean of its two faces. It's positive where a face would shrink, and x is along the cell's first axis.", "excess_stress_N_per_m": {"xx": 0.91, "yy": 1.07, "xy": 0.2}}, "r²SCAN+rVV10_polarisation": {"the_crystal's_bound_charge_by_formal_charges": "0.87 e on each face of the cell (31 μC/cm²), positive on the bottom", "cations'_mean_shift_against_the_anions_along_x_y_and_the_normal_A": {"in_the_crystal": [0.204, -0.127, -0.16], "in_the_film's_middle": [0.183, -0.106, -0.055]}, "about_that_shift": "The film's is the crystal's, plus the mean change in each middle cation's offset from the centre of the 8 anions that are its nearest in the unstrained crystal. ", "that_shift_in_the_middle_along_the_crystal's_as_percent_of_it": 71}, "levels_eV": {"the_top's_vacuum_over_the_bottom's": {"r²SCAN+rVV10": 1.6, "r²SCAN": 1.6, "PBEsol": 1.44, "LDA": 1.45}, "about_the_edges": "Against the vacuum beside each face. The film's own edges are its last filled and first empty levels, wherever in the film they lie. The crystal's edges are those of the bulk, placed by the mean potential at the middle layers' cations, so they leave out surface states and confinement.", "the_film's_own_edges": {"r²SCAN+rVV10": {"top": {"ionisation_energy": 7.84, "electron_affinity": 4.9}, "bottom": {"ionisation_energy": 6.25, "electron_affinity": 3.3}, "gap": 2.95}, "one-shot HSE06": {"top": {"ionisation_energy": 8.54, "electron_affinity": 4.42}, "bottom": {"ionisation_energy": 6.94, "electron_affinity": 2.82}, "gap": 4.12}}, "the_crystal's_edges": {"r²SCAN+rVV10": {"top": {"ionisation_energy": 9.03, "electron_affinity": 4.48}, "bottom": {"ionisation_energy": 7.43, "electron_affinity": 2.88}, "gap": 4.55}, "one-shot HSE06": {"top": {"ionisation_energy": 9.78, "electron_affinity": 4.0}, "bottom": {"ionisation_energy": 8.18, "electron_affinity": 2.4}, "gap": 5.78}}, "change_in_the_crystal's_ionisation_energy_from_the_bare_film_as_the_faces'_mean": {"r²SCAN+rVV10": 0.92, "one-shot HSE06": 0.92, "methods_agree_on_the_sign": "yes"}}, "r²SCAN+rVV10_structure": {"about": "Coordinations are Hoppe's effective ones, with their weighted bond lengths. An anion's charge is Bader's, with its hydrogens'. A face's anions are those down to 1.2 Å under its outer layer of cations.", "space_group_within_0.05_A": "P1", "its_cut_leaves_two_like_faces": false, "the_crystal": {"coordination": 6.8, "bond_A": 2.139, "bader_charge_e": 2.67, "anions": ["4 O on 3 cations at 2.11 Å, -1.33 e", "4 O on 4 cations at 2.18 Å, -1.35 e"]}, "layers_of_cations_from_the_top": {"coordination": [6.0, 6.5, 6.6, 6.7, 5.9], "bond_A": [2.14, 2.128, 2.128, 2.132, 2.134], "bader_charge_e": [2.65, 2.67, 2.67, 2.67, 2.65]}, "spacings_between_them_A": [2.959, 2.976, 2.974, 2.907], "their_changes_from_the_crystal's_percent": [0.3, 0.9, 0.9, -1.4], "each_face's_anions_and_any_foreign_ones_inside": {"top": ["1 Cl on 1 cation at 2.47 Å, -0.67 e", "1 O on 2 cations at 1.99 Å, -1.25 e", "4 O on 3 cations at 2.13 Å, -1.32 e", "2 O on 4 cations at 2.19 Å, -1.33 e", "1 OH on 2 cations at 2.15 Å, -0.69 e"], "bottom": ["1 Cl on 1 cation at 2.47 Å, -0.69 e", "1 O on 2 cations at 2.07 Å, -1.31 e", "4 O on 3 cations at 2.12 Å, -1.32 e", "2 O on 4 cations at 2.17 Å, -1.34 e", "1 OH on 2 cations at 2.18 Å, -0.72 e"]}, "cell_A": [[7.142, 0.0, 0.0], [3.541, 6.355, 0.0], [0.0, 0.0, 30.8]], "fractional_positions": {"Cl": "0.4497 0.4951 0.7720; 0.5400 0.7277 0.2280", "H": "0.2999 0.3257 0.7503; 0.2392 0.9357 0.2482", "O": "0.2465 0.2671 0.7279; 0.7451 0.9548 0.7164; 0.3048 0.8693 0.7081; 0.8167 0.3173 0.7071; 0.1395 0.6439 0.6886; 0.6713 0.6753 0.6698; 0.5183 0.2711 0.6573; 0.1367 0.1882 0.6558; 0.9351 0.9627 0.6299; 0.4063 0.6409 0.6192; 0.9820 0.5463 0.6158; 0.4803 0.9911 0.6146; 0.8048 0.3380 0.5904; 0.3331 0.3544 0.5716; 0.7878 0.8745 0.5629; 0.1875 0.9490 0.5589; 0.5928 0.6470 0.5328; 0.0624 0.3322 0.5222; 0.6431 0.2319 0.5187; 0.1373 0.6767 0.5186; 0.4607 0.0248 0.4948; 0.9933 0.0376 0.4763; 0.4434 0.5551 0.4646; 0.8453 0.6392 0.4625; 0.2506 0.3320 0.4363; 0.7244 0.0136 0.4267; 0.3053 0.9090 0.4236; 0.7951 0.3638 0.4220; 0.1214 0.7092 0.3904; 0.6524 0.7229 0.3789; 0.1092 0.2345 0.3707; 0.4999 0.3179 0.3660; 0.9025 0.0375 0.3432; 0.3879 0.6948 0.3285; 0.9602 0.5792 0.3283; 0.4481 0.0376 0.3261; 0.7751 0.3884 0.2960; 0.3013 0.3881 0.2816; 0.7794 0.9121 0.2791; 0.1262 0.0066 0.2702", "Zr": "0.4772 0.5399 0.6933; 0.4758 0.0168 0.6868; 0.1460 0.2128 0.5904; 0.1344 0.7063 0.5894; 0.7999 0.9018 0.4969; 0.7900 0.3942 0.4931; 0.4659 0.5832 0.3974; 0.4541 0.0713 0.3961; 0.0883 0.7685 0.3108; 0.1220 0.2589 0.3048", "Hf": "0.9843 0.9949 0.6932; 0.9907 0.4677 0.6858; 0.6596 0.6765 0.5978; 0.6457 0.1721 0.5972; 0.3236 0.3609 0.5004; 0.3124 0.8475 0.4979; 0.9822 0.0477 0.4067; 0.9704 0.5325 0.4020; 0.6458 0.7226 0.3047; 0.6161 0.2157 0.3044"}}, "notes_on_the_results": {"doubts": ["By formal charges, the crystal's polarisation and any moved ions leave over 11 μC/cm² on each face. So its energy and stress include those of the field and the changed polarisation throughout it, and aren't its faces' own."]}, "run_times": ["a crystal's r²SCAN+rVV10 relaxation in VASP, with steps from PET-MAD, 5 runs (12 to 24 atoms): 246 to 776 s each on 16 vCPUs (AMD EPYC, Intel Xeon).", "a search of the faces with the learned potential PET-MAD, 5 runs (60 to 64 atoms): 336 to 687 s each on 16 vCPUs (AMD EPYC, Intel Xeon).", "a film's r²SCAN+rVV10 relaxation in VASP, with steps from PET-MAD, 7 runs (60 to 64 atoms): 709 to 1,569 s each on 16 vCPUs (AMD EPYC, Intel Xeon).", "relaxations with the learned potential PET-MAD, 3 runs (60 to 64 atoms): 54 to 122 s each on 8 vCPUs (Intel Xeon).", "a film's single points in VASP, in r²SCAN+rVV10, r²SCAN, PBEsol and the LDA, with Bader's charges by critic2, 2 runs (60 to 64 atoms): 1,193 to 1,546 s each on 16 vCPUs (AMD EPYC).", "a film's one-shot HSE06 single point in VASP, after one in r²SCAN+rVV10, 2 runs (60 to 64 atoms): 1,183 to 1,823 s each on 16 vCPUs (Intel Xeon).", "a crystal's single points in VASP, in r²SCAN+rVV10, r²SCAN, PBEsol and the LDA, with Bader's charges by critic2 (12 atoms): 248 s on 8 vCPUs (AMD EPYC).", "a crystal's one-shot HSE06 single point in VASP, after one in r²SCAN+rVV10, 3 runs (12 atoms): 174 to 248 s each on 8 vCPUs (AMD EPYC).", "a crystal's single points in VASP, in r²SCAN+rVV10, r²SCAN, PBEsol and the LDA, with Bader's charges by critic2, 2 runs (12 atoms): 169 to 322 s each on 16 vCPUs (AMD EPYC).", "a molecule's r²SCAN+rVV10 relaxation in VASP, and its single points in the other functionals (2 atoms): 239 s on 16 vCPUs (AMD EPYC)."]}